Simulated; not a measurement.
{"molecule": "Ga(SiH3)3", "what": "The cross section and rate for the ionisation of tris(silyl)gallium by electrons, with its polarisability, in the gas", "formula": "H9GaSi3", "ligands": {"SiH3": "silyl"}, "about": "Each species is calculated as one molecule in vacuum, in its lowest form found. Molecules are chosen to fill series, and some have never been made.", "series": ["The ions of M(SiH3)3, in the gas", "The ions of GaX3, in the gas", "The ions of GaMe₃₋ₙ(SiH3)ₙ, in the gas", "The ions of Ga(SiH3)ₙ, in the gas"], "method": {"structure": "The lowest form found of the neutral, a singlet, from starts that the learned potential OrbMol-v2 proposed. It was relaxed in ωB97X-D3(BJ), in PySCF.", "cross_section": "The binary-encounter-Bethe (BEB) model of Kim and Rudd (Phys. Rev. A 50, 3954), a formula with no fitted constant, on the binding and kinetic energies of Hartree–Fock orbitals from PySCF 2.15.1. Those are in def2-TZVP. The level with the largest share (97%) of the orbital that ωB97X-D3(BJ)'s ion lacks is moved to ωB97M-V's vertical ionisation energy, as is any that lies above that, and the others keep Hartree–Fock's energies, which are often too deep. The rates depend strongly on those levels, so they're rougher than the peak. It's the total over all the ions that a collision gives, but leaves out excitation followed by autoionisation. Orbitals of like energies are listed together. Atoms beyond Ne have that basis uncontracted, and SBKJC core potentials, after Huo and Kim (Chem. Phys. Lett. 319, 576). Ionisation from those cores is left out.", "on_G₀W₀'s_levels": "The same sum, on ωB97X-D3(BJ)'s orbitals in that basis, with their binding energies from PySCF's G₀W₀ (density-fitted, by analytic continuation), and with no level moved. Each estimates a band of the photoelectron spectrum, without spin–orbit coupling, though beyond about 20 eV a real band often breaks up into satellites. Levels that DFT puts deeper than 40 eV only keep DFT's energies, and are marked so. A level's make-up is Löwdin's, in the free atoms' orbitals.", "dipole_and_polarisability": "ωB97M-V without its VV10 term, in PySCF, with all electrons in x2c-TZVPPall and diffuse functions. The polarisability is the electronic part alone, from the dipole in small static fields."}, "checks_against_measurements": ["On 13 measured peak cross sections of main-group molecules (etchants, CO2 and halides of Si, Ga, Ge and Sn), BEB on Hartree–Fock's levels is off by a mean of 1.54 Å² (20.6%), and it misses the limits that were set beforehand (20% in values, 50% in their differences, and 85% of those with the right sign). Its mean signed error is -9.8%, and its largest is 3.71 Å². Its differences between related molecules are 38% off, and 10 of the 11 that are clearly not zero have the right sign. On those 13, BEB on G₀W₀'s levels is off by 22.7%, and misses the limits too. On 7 more (alcohols, oxides of nitrogen and C2H2), which are too few to judge, the two are off by 12.5% and 20.6%, or 16.1% and 19.5% with a rough value for SiMe4.", "The rates, and the cross sections away from the peak, aren't checked.", "On 240 measured photoelectron bands up to 20 eV, of 50 small closed-shell molecules with no metal (matched in order), G₀W₀ is off by a mean of 0.24 eV (1.6%) and at most 1.0 eV, which passes the limit of 3% that was set beforehand. On 58 measured first bands of closed shells, many with heavy atoms, G₀W₀ is off by a mean of 0.15 eV (1.3%) and at most 0.5 eV, which passes the limit of 3% that was set beforehand. Radicals' aren't checked.", "On 16 measured polarisabilities (of hydrides, halides, three metallocenes and OsO4), ωB97M-V is off by a mean of 0.31 Å³ (3.6%), which passes the limit of 6% that was set beforehand, as do its trends. It had no case like this one, so this counts as unchecked."], "vertical_ionisation_energy_eV": {"ωB97M-V": 9.05, "PBE0-D3(BJ)": 8.89, "r²SCAN-D4": 8.82, "B2GP-PLYP-D3(BJ)": 8.99, "CCSD(T)": 9.13}, "Hartree–Fock_orbitals_[binding_eV,kinetic_eV,electrons]": [[9.5, 18.2, 4, "moved to the ionisation energy"], [13.1, 14.3, 12], [14.4, 16.0, 2], [19.3, 9.6, 4], [20.1, 9.2, 2], [32.0, 351.4, 10], [123.3, 166.8, 6], [179.3, 88.7, 2]], "BEB_cross_section_Å²": {"10 eV": 0.437, "12 eV": 1.36, "15 eV": 3.65, "20 eV": 7.92, "30 eV": 13.4, "50 eV": 16.6, "70 eV": 16.7, "100 eV": 15.4, "200 eV": 11.5, "500 eV": 6.56, "1000 eV": 3.97}, "its_peak": {"eV": 59, "Å²": 16.8}, "BEB_rate_coefficient_for_Maxwellian_electrons_m³_per_s": {"kT = 2 eV": {"value": 7.2e-16, "with_the_methods'_highest_and_lowest_ionisation_energies": [6.9e-16, 8.2e-16]}, "kT = 3 eV": {"value": 5.1e-15, "with_the_methods'_highest_and_lowest_ionisation_energies": [4.9e-15, 5.5e-15]}, "kT = 5 eV": {"value": 3e-14, "with_the_methods'_highest_and_lowest_ionisation_energies": [2.9e-14, 3.1e-14]}, "kT = 10 eV": {"value": 1.4e-13, "with_the_methods'_highest_and_lowest_ionisation_energies": [1.4e-13, 1.4e-13]}}, "on_G₀W₀'s_levels": {"G₀W₀_levels_[binding_eV,kinetic_eV,electrons,make-up]": [[9.3, 19.0, 4, "49% Si 3p, 30% Ga 4p"], [12.5, 14.4, 12, "57% H 1s, 39% Si 3p"], [13.7, 16.9, 2, "39% Si 3p, 37% Ga 4s"], [17.6, 10.3, 4, "48% Si 3s, 40% H 1s"], [18.2, 10.2, 2, "48% Si 3s, 31% H 1s"], [26.0, 353.0, 10, "100% Ga 3d"], [105.5, 165.7, 6, "100% Ga 3p", "DFT's"], [156.4, 88.0, 2, "99% Ga 3s", "DFT's"]], "BEB_cross_section_Å²": {"10 eV": 0.301, "12 eV": 1.16, "15 eV": 4.01, "20 eV": 8.74, "30 eV": 14.5, "50 eV": 17.9, "70 eV": 17.8, "100 eV": 16.5, "200 eV": 12.3, "500 eV": 7.02, "1000 eV": 4.26}, "its_peak": {"eV": 58, "Å²": 18.0}, "BEB_rate_coefficient_for_Maxwellian_electrons_m³_per_s": {"kT = 2 eV": 6.9e-16, "kT = 3 eV": 5.2e-15, "kT = 5 eV": 3.2e-14, "kT = 10 eV": 1.5e-13}, "agreement": "Its first level, at 9.27 eV, is 2% above ωB97M-V's vertical ionisation energy without its spin–orbit shift. Its peak is 7% above that on Hartree–Fock's levels, and its rate at kT = 3 eV is 3% above theirs."}, "in_ωB97M-V": {"dipole_moment_D": 0.09, "mean_polarisability_Å³": 19.6}, "atoms_in_ωB97X-D3(BJ)_Å": "Ga 0.000 0.000 0.000; Si -1.628 0.398 1.715; H -1.043 0.819 3.018; H -2.582 1.456 1.276; H -2.417 -0.846 1.950; Si -0.750 -0.684 -2.174; H -2.169 -0.322 -2.446; H 0.089 -0.111 -3.263; H -0.640 -2.170 -2.258; Si 2.349 0.269 0.398; H 2.734 -0.040 1.803; H 3.181 -0.572 -0.507; H 2.702 1.696 0.137", "run_times": ["ωB97X-D3(BJ) relaxations of a neutral species, with its vibrations, and its single points in four functionals and with spin–orbit coupling, and its ions at that structure, its Hartree–Fock orbitals and its dipole in small fields, in PySCF (13 atoms): 671 s on 4 vCPUs (AMD EPYC).", "ωB97X-D3(BJ) single points of a neutral and its cation, with the neutral's Hartree–Fock orbitals and G0W0 levels, in PySCF (13 atoms): 98 s on 4 vCPUs (AMD EPYC)."]}